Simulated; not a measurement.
{"formula": "Li6CuB4O10", "space_group": "P-1", "property": "infrared spectrum", "method": {"name": "r²SCAN, from the harmonic vibrations at Γ and the Born charges, with those charges from Berry phases, and with the electronic permittivity in HSE06", "program": "dft", "known_error": "In our tests of r²SCAN on 200 measured infrared and Raman lines of 41 crystals, half of the frequencies were within 1.6% and nine in ten within 7%, soft ones worst, but no intensity was compared with a measurement; none of those tests was on a magnet."}, "notes": ["In our tests HSE06's electronic permittivity was 5% below the measured one in MnO, and 7 to 25% below PBEsol+U's in four oxides.", "By symmetry, the optical modes are 30Ag, seen in Raman spectra alone; and 30Au, seen in infrared spectra alone.", "Only a few kinds of bond are examined in naming a mode's motion, so it may also stretch others.", "The lines are at their harmonic, transverse frequencies. Stability away from Γ wasn't calculated. Intensities are areas, averaged over directions and for a mole of the formula as it's written. A relative one has the largest as 100, and is null where symmetry forbids the line. Only the main shares of the kinetic energy are given.", "The remaining notes are on the crystal's structure and ground state.", "r²SCAN can choose the wrong magnetic order, or give one to a crystal that really has none."], "caution": "The crystal's structure or ground state is in some doubt; see the notes after the results.", "values": {"infrared_active_lines": 30, "strongest_line_cm-1": 1369, "its_intensity_km_per_mol": 3527, "total_intensity_km_per_mol": 13683, "highest_polar_longitudinal_frequency_cm-1": 1559, "lines": [{"frequency_cm-1": 89, "symmetry": "Au", "relative_intensity": 0, "raman_active": false, "kinetic_energy": "O 60%, Cu 28%"}, {"frequency_cm-1": 98, "symmetry": "Ag", "relative_intensity": null, "raman_active": true, "kinetic_energy": "O 92%"}, {"frequency_cm-1": 108, "symmetry": "Ag", "relative_intensity": null, "raman_active": true, "kinetic_energy": "O 69%, Li 21%"}, {"frequency_cm-1": 126, "symmetry": "Ag", "relative_intensity": null, "raman_active": true, "kinetic_energy": "O 77%"}, {"frequency_cm-1": 144, "symmetry": "Au", "relative_intensity": 2, "raman_active": false, "kinetic_energy": "O 60%, Cu 33%"}, {"frequency_cm-1": 159, "symmetry": "Au", "relative_intensity": 3, "raman_active": false, "kinetic_energy": "O 77%, Li 18%", "motion": "bends B₂O₅ groups"}, {"frequency_cm-1": 176, "symmetry": "Ag", "relative_intensity": null, "raman_active": true, "kinetic_energy": "O 81%"}, {"frequency_cm-1": 178, "symmetry": "Ag", "relative_intensity": null, "raman_active": true, "kinetic_energy": "O 61%, Li 24%, B 15%"}, {"frequency_cm-1": 180, "symmetry": "Au", "relative_intensity": 3, "raman_active": false, "kinetic_energy": "O 42%, Cu 28%, Li 27%"}, {"frequency_cm-1": 213, "symmetry": "Au", "relative_intensity": 0, "raman_active": false, "kinetic_energy": "O 64%, Cu 18%, Li 17%"}, {"frequency_cm-1": 220, "symmetry": "Ag", "relative_intensity": null, "raman_active": true, "kinetic_energy": "O 72%"}, {"frequency_cm-1": 233, "symmetry": "Au", "relative_intensity": 0, "raman_active": false, "kinetic_energy": "O 49%, Cu 26%, Li 19%"}, {"frequency_cm-1": 238, "symmetry": "Ag", "relative_intensity": null, "raman_active": true, "kinetic_energy": "O 87%", "motion": "turns B₂O₅ groups"}, {"frequency_cm-1": 246, "symmetry": "Au", "relative_intensity": 0, "raman_active": false, "kinetic_energy": "O 62%, Cu 18%"}, {"frequency_cm-1": 272, "symmetry": "Ag", "relative_intensity": null, "raman_active": true, "kinetic_energy": "O 69%, Li 16%"}, {"frequency_cm-1": 273, "symmetry": "Au", "relative_intensity": 13, "raman_active": false, "kinetic_energy": "Li 52%, O 28%"}, {"frequency_cm-1": 286, "symmetry": "Ag", "relative_intensity": null, "raman_active": true, "kinetic_energy": "Li 69%, O 27%"}, {"frequency_cm-1": 315, "symmetry": "Au", "relative_intensity": 2, "raman_active": false, "kinetic_energy": "Li 64%, O 25%"}, {"frequency_cm-1": 323, "symmetry": "Au", "relative_intensity": 11, "raman_active": false, "kinetic_energy": "Li 76%, O 20%"}, {"frequency_cm-1": 329, "symmetry": "Ag", "relative_intensity": null, "raman_active": true, "kinetic_energy": "Li 56%, O 39%"}, {"frequency_cm-1": 340, "symmetry": "Au", "relative_intensity": 6, "raman_active": false, "kinetic_energy": "Li 46%, O 32%, Cu 21%"}, {"frequency_cm-1": 341, "symmetry": "Ag", "relative_intensity": null, "raman_active": true, "kinetic_energy": "Li 55%, O 41%"}, {"frequency_cm-1": 369, "symmetry": "Au", "relative_intensity": 11, "raman_active": false, "kinetic_energy": "Li 54%, O 42%"}, {"frequency_cm-1": 377, "symmetry": "Ag", "relative_intensity": null, "raman_active": true, "kinetic_energy": "Li 66%, O 32%"}, {"frequency_cm-1": 391, "symmetry": "Au", "relative_intensity": 2, "raman_active": false, "kinetic_energy": "O 51%, Li 20%, Cu 20%"}, {"frequency_cm-1": 409, "symmetry": "Ag", "relative_intensity": null, "raman_active": true, "kinetic_energy": "Li 79%, O 19%"}, {"frequency_cm-1": 420, "symmetry": "Ag", "relative_intensity": null, "raman_active": true, "kinetic_energy": "Li 80%, O 18%"}, {"frequency_cm-1": 433, "symmetry": "Au", "relative_intensity": 11, "raman_active": false, "kinetic_energy": "Li 74%, O 21%"}, {"frequency_cm-1": 454, "symmetry": "Ag", "relative_intensity": null, "raman_active": true, "kinetic_energy": "Li 57%, O 37%"}, {"frequency_cm-1": 461, "symmetry": "Au", "relative_intensity": 6, "raman_active": false, "kinetic_energy": "O 45%, Li 38%"}, {"frequency_cm-1": 493, "symmetry": "Ag", "relative_intensity": null, "raman_active": true, "kinetic_energy": "Li 74%, O 23%"}, {"frequency_cm-1": 495, "symmetry": "Ag", "relative_intensity": null, "raman_active": true, "kinetic_energy": "O 52%, Li 40%"}, {"frequency_cm-1": 498, "symmetry": "Au", "relative_intensity": 4, "raman_active": false, "kinetic_energy": "Li 57%, O 37%"}, {"frequency_cm-1": 506, "symmetry": "Au", "relative_intensity": 13, "raman_active": false, "kinetic_energy": "Li 63%, O 32%"}, {"frequency_cm-1": 512, "symmetry": "Ag", "relative_intensity": null, "raman_active": true, "kinetic_energy": "Li 72%, O 23%"}, {"frequency_cm-1": 529, "symmetry": "Ag", "relative_intensity": null, "raman_active": true, "kinetic_energy": "Li 48%, O 48%"}, {"frequency_cm-1": 533, "symmetry": "Au", "relative_intensity": 15, "raman_active": false, "kinetic_energy": "Li 51%, O 43%"}, {"frequency_cm-1": 560, "symmetry": "Au", "relative_intensity": 28, "raman_active": false, "kinetic_energy": "Li 70%, O 27%"}, {"frequency_cm-1": 571, "symmetry": "Au", "relative_intensity": 4, "raman_active": false, "kinetic_energy": "Li 72%, O 22%"}, {"frequency_cm-1": 588, "symmetry": "Ag", "relative_intensity": null, "raman_active": true, "kinetic_energy": "Li 69%, O 28%"}, {"frequency_cm-1": 661, "symmetry": "Ag", "relative_intensity": null, "raman_active": true, "kinetic_energy": "O 71%, B 21%", "motion": "bends B₂O₅ groups"}, {"frequency_cm-1": 663, "symmetry": "Au", "relative_intensity": 4, "raman_active": false, "kinetic_energy": "O 73%, B 22%", "motion": "bends B₂O₅ groups"}, {"frequency_cm-1": 680, "symmetry": "Au", "relative_intensity": 8, "raman_active": false, "kinetic_energy": "O 71%, B 27%", "motion": "bends B₂O₅ groups"}, {"frequency_cm-1": 684, "symmetry": "Ag", "relative_intensity": null, "raman_active": true, "kinetic_energy": "O 51%, B 44%", "motion": "bends B₂O₅ groups"}, {"frequency_cm-1": 690, "symmetry": "Au", "relative_intensity": 5, "raman_active": false, "kinetic_energy": "B 73%, O 26%", "motion": "bends B₂O₅ groups"}, {"frequency_cm-1": 691, "symmetry": "Ag", "relative_intensity": null, "raman_active": true, "kinetic_energy": "B 63%, O 36%", "motion": "bends B₂O₅ groups"}, {"frequency_cm-1": 713, "symmetry": "Au", "relative_intensity": 12, "raman_active": false, "kinetic_energy": "B 60%, O 39%", "motion": "bends B₂O₅ groups"}, {"frequency_cm-1": 718, "symmetry": "Ag", "relative_intensity": null, "raman_active": true, "kinetic_energy": "B 51%, O 44%", "motion": "bends B₂O₅ groups"}, {"frequency_cm-1": 846, "symmetry": "Au", "relative_intensity": 3, "raman_active": false, "kinetic_energy": "O 79%, B 15%", "motion": "stretches B–O symmetrically"}, {"frequency_cm-1": 853, "symmetry": "Ag", "relative_intensity": null, "raman_active": true, "kinetic_energy": "O 86%", "motion": "stretches B–O symmetrically"}, {"frequency_cm-1": 1014, "symmetry": "Ag", "relative_intensity": null, "raman_active": true, "kinetic_energy": "O 96%", "motion": "stretches B–O"}, {"frequency_cm-1": 1023, "symmetry": "Au", "relative_intensity": 2, "raman_active": false, "kinetic_energy": "O 98%", "motion": "stretches B–O"}, {"frequency_cm-1": 1161, "symmetry": "Ag", "relative_intensity": null, "raman_active": true, "kinetic_energy": "B 59%, O 40%", "motion": "stretches B–O"}, {"frequency_cm-1": 1170, "symmetry": "Au", "relative_intensity": 60, "raman_active": false, "kinetic_energy": "B 59%, O 40%", "motion": "stretches B–O"}, {"frequency_cm-1": 1304, "symmetry": "Au", "relative_intensity": 11, "raman_active": false, "kinetic_energy": "B 70%, O 30%", "motion": "stretches B–O"}, {"frequency_cm-1": 1320, "symmetry": "Ag", "relative_intensity": null, "raman_active": true, "kinetic_energy": "B 70%, O 29%", "motion": "stretches B–O symmetrically"}, {"frequency_cm-1": 1369, "symmetry": "Au", "relative_intensity": 100, "raman_active": false, "kinetic_energy": "B 76%, O 24%", "motion": "stretches B–O antisymmetrically"}, {"frequency_cm-1": 1379, "symmetry": "Ag", "relative_intensity": null, "raman_active": true, "kinetic_energy": "B 74%, O 25%", "motion": "stretches B–O antisymmetrically"}, {"frequency_cm-1": 1453, "symmetry": "Au", "relative_intensity": 50, "raman_active": false, "kinetic_energy": "B 72%, O 27%", "motion": "stretches B–O antisymmetrically"}, {"frequency_cm-1": 1518, "symmetry": "Ag", "relative_intensity": null, "raman_active": true, "kinetic_energy": "B 72%, O 28%", "motion": "stretches B–O antisymmetrically"}]}, "structure": {"cell": {"a": 3.285, "b": 6.686, "c": 9.246, "alpha": 78.58, "beta": 90.11, "gamma": 86.31}, "sites": [["Li", "2i", 0.0285, 0.4798, 0.3555], ["Li", "2i", 0.4316, 0.7903, 0.531], ["Li", "2i", 0.4805, 0.6531, 0.1245], ["Cu", "1a", 0, 0, 0], ["B", "2i", 0.1275, 0.1483, 0.6852], ["B", "2i", 0.3769, 0.7771, 0.7886], ["O", "2i", 0.031, 0.2014, 0.816], ["O", "2i", 0.0561, 0.2806, 0.5546], ["O", "2i", 0.328, 0.959, 0.6761], ["O", "2i", 0.3225, 0.7851, 0.9311], ["O", "2i", 0.4707, 0.6066, 0.7326]], "relaxed_in": "r²SCAN", "starting_structure": "a calculated one from the Materials Project"}, "ground_state": {"method": "r²SCAN", "program": "dft", "energy_above_hull_meV_per_atom": 11, "magnetic_order": "ferromagnetic", "kind_of_order_is_decided_in_this_method": false}, "notes_on_the_results": {"notes": ["The Born charges, as means over directions and each element's atoms, are 1.07 for Li, 1.64 for Cu, 1.99 for B and −1.60 for O. A line's dipole needn't follow from the mean Born charges, since their principal values run from 0.80 to 1.35 for Li, from 1.19 to 2.21 for Cu, from 0.75 to 3.00 for B and from −2.62 to −0.77 for O.", "The remaining notes are on the crystal's structure and ground state.", "The magnetic order is undecided, since the lowest states are too close to rank with confidence.", "Without a U, the gap in r²SCAN of a compound with moments on an open d shell can be several times too narrow."]}, "run_times": {"this_property": ["r²SCAN finite-difference Γ-point phonons with their ground state (21 atoms, 96 k-points, spin-polarised): 7.4 min on 16 vCPUs (AMD EPYC).", "r²SCAN single point with Berry-phase polarisation, 64 runs (21 atoms, 180 k-points, spin-polarised): 12 to 39 s each on 16 vCPUs (AMD EPYC), summing to 25 min.", "HSE06 single point (21 atoms, 24 k-points, spin-polarised): 25 s on 16 vCPUs (AMD EPYC).", "HSE06 DFPT permittivity and Born charges with their ground state (21 atoms, 24 k-points, further k-points of its own for the field's response, spin-polarised): 4.7 min on 16 vCPUs (AMD EPYC).", "Together these used 10 vCPU-hours."]}}